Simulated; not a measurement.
{"formula": "Ba2CaZn6", "space_group": "P6/mmm", "property": "relaxed structure and formation energy", "method": {"name": "r²SCAN", "program": "dft", "known_error": "On alloys and other crystals with few anions or none in our tests, it missed measured formation enthalpies by 0.05 eV per atom and volumes by 1.5% on average. Its competing phases and elements may have used any of our builds. Put on one zero, their energies agreed within 0.13 meV per atom in nine of ten, but about one magnetic run in fifty ended in another state."}, "notes": ["The hull is built from a list of measured and predicted phases of these elements, in the same method. Most of those were relaxed by a learned potential and then loosely by DFT, which in a few left the potential's cell as it was.", "The states at the Fermi level are averaged over about 0.1 eV.", "The formation energy is relative to bcc Ba, fcc Ca and hcp Zn.", "Our list of phases has no other structure of this formula, so none was compared."], "values": {"formation_energy_eV_per_atom": -0.21, "energy_above_hull_meV_per_atom": 48, "cohesive_energy_eV_per_atom": 1.87, "band_gap_eV": 0.0, "states_at_fermi_level_per_eV_per_atom": 0.68, "unenhanced_sommerfeld_coefficient_mJ_per_K2_per_mol_of_atoms": 1.6, "density_g_per_cm3": 4.97, "volume_Å3_per_atom": 26.27, "magnetic_order": "none", "dimensions_of_bonding": 3, "is_polar": false, "nearest_neighbours_Å": {"Zn–Zn": 2.54, "Ca–Zn": 3.37, "Ba–Zn": 3.46}, "neighbours": {"Ba": "12 Zn at 3.46 Å", "Ca": "12 Zn at 3.37 Å", "Zn": "3 Zn (2 at 2.54 and 1 at 2.78 Å), 2 Ca at 3.37 Å and 4 Ba at 3.46 Å"}, "lowest_mixture_of_other_formulas": [{"formula": "Ba2Zn3", "space_group": "Immm", "share_of_atoms": 0.476, "formation_energy_eV_per_atom": -0.215, "structure_is_from": "Alexandria"}, {"formula": "CaZn2", "space_group": "Imma", "share_of_atoms": 0.333, "formation_energy_eV_per_atom": -0.318, "structure_is_from": "the Materials Project"}, {"formula": "BaZn5", "space_group": "Cmcm", "share_of_atoms": 0.191, "formation_energy_eV_per_atom": -0.26, "structure_is_from": "the Materials Project"}], "energy_above_that_mixture_meV_per_atom": 48}, "structure": {"cell": {"a": 7.861, "c": 4.417}, "sites": [["Ba", "2c", "1/3", "2/3", 0], ["Ca", "1a", 0, 0, 0], ["Zn", "6k", 0.3234, 0, 0.5]], "relaxed_in": "r²SCAN", "before_relaxation": {"source": "a calculated one from the Alexandria database", "space_group": "P6/mmm", "cell": {"a": 8.109, "c": 4.215}, "sites": [["Ba", "2c", "1/3", "2/3", 0], ["Ca", "1a", 0, 0, 0], ["Zn", "6k", 0.3215, 0, 0.5]]}}, "notes_on_the_results": {"notes": ["DFT reaches this structure both by itself and after a learned potential has taken the relaxation's first steps. No distortion of lower symmetry was looked for, except any that an order of spins or orbitals brings, so the crystal may be unstable against one.", "The relaxed crystal is itself among the listed phases, one from Alexandria.", "No lower state came from starting with parallel spins."]}, "run_times": {"relaxation_and_ground_state": ["The learned potential PET-MAD, first guess at the structure, which DFT may not use (9 atoms): 13 s on 4 vCPUs (AMD EPYC).", "r²SCAN single point, 6 runs (9 atoms): from 8 s (200 k-points, light settings) to 16 s (200 k-points, spin-polarised, light settings) on 4 vCPUs (AMD EPYC), summing to 75 s.", "r²SCAN relaxation, 2 runs (9 atoms): 11 s (112 k-points, 4 steps) and 18 s (225 k-points, 5 steps) on 4 vCPUs (AMD EPYC).", "r²SCAN relaxation (9 atoms, 539 k-points, 5 steps): 12 s on 16 vCPUs (AMD EPYC).", "r²SCAN single point with band energies (9 atoms, 225 k-points, bands at 116 k-points): 9 s on 16 vCPUs (AMD EPYC).", "Together these used 13 vCPU-minutes."]}}